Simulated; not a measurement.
{"formula": "Na3Rh3GeO8", "space_group": "R-3m", "property": "refractive index and optical absorption", "method": {"name": "r²SCAN by independent particles, moved to HSE06's gap, without excitons, local fields, phonons or spin–orbit coupling", "program": "dft", "known_error": "In our tests on 54 crystals with direct gaps over 1.2 eV, it missed the refractive index measured below the gap by 3% on average, while Abbe numbers were about a quarter too high, and absorption near the edge was often only half the measured."}, "notes": ["If this gap lies between the filled and the empty d levels of Rh, excitations within that shell can absorb light far below it.", "The onsets share the error of HSE06's gap. In our tests on 13 compounds of Ru, Rh or Os without moments, to which it gave under 2.3 eV, HSE06's gap was always wider than the measured one, by 0.35 eV on average.", "Coordinates of k are in the reciprocal axes of the conventional cell.", "The remaining notes are on the crystal's structure and ground state.", "In our tests on compounds of Rh, Ir, Pd, Pt or Au with oxygen or a halogen, the gap in r²SCAN was typically 30 to 50% narrower than HSE06's, which may itself be too wide."], "values": {"refractive_index_at_long_wavelengths": 2.15, "electronic_permittivity": 4.61, "refractive_index_at_589_nm": 2.23, "refractive_index_at_589_nm_by_polarisation": {"across c": 2.34, "along c": 1.99}, "birefringence_at_long_wavelengths": 0.294, "birefringence_at_589_nm": 0.341, "abbe_number": 18, "onset_of_direct_absorption_at_1_per_μm_eV": 3.49, "onset_above_band_gap_eV": 0.31, "onset_of_direct_absorption_at_10_per_μm_eV": 3.82, "direct_absorption_at_589_nm_per_μm": 0, "efficiency_of_an_ideal_solar_cell_0.5_μm_thick_by_direct_absorption_percent": 1.4}, "structure": {"cell": {"a": 6.056, "c": 16.015}, "sites": [["Na", "9d", 0.5, 0, 0.5], ["Rh", "9e", 0.5, 0, 0], ["Ge", "3a", 0, 0, 0], ["O", "6c", 0, 0, 0.2666], ["O", "18h", 0.1559, 0.8441, 0.0633]], "relaxed_in": "r²SCAN", "starting_structure": "a calculated one from the Alexandria database"}, "ground_state": {"method": "r²SCAN", "program": "dft", "energy_above_hull_meV_per_atom": 1, "magnetic_order": "none"}, "notes_on_the_results": {"notes": ["Every transition is moved up by 1.50 eV, which makes the least direct gap 3.18 eV, as in HSE06. That is also its band gap.", "The transition across r²SCAN's least direct gap, at the zone-boundary point k = (0, 0.5, 1), is forbidden or nearly so: its Kane energy 2|p|²/m is under 0.01 eV. The first transition at that point whose mean Kane energy is 1 eV or more lies 2.63 eV higher.", "Direct absorption that is under 1 per μm, but can still matter in a thick piece, begins at the least direct gap of 3.18 eV.", "The polarisations' onsets lie close together: their spread, from where one reaches 1 per μm to where all do, is 0.01 eV.", "Up to 10 eV, the mean ε₂, smoothed by 0.1 eV, has peaks of 3.8 at 4.4 eV, 3.6 at 6.1 eV and 9.5 at 7.7 eV.", "Sunlight (AM1.5G) offers 1.1 mA/cm² above the band gap of 3.18 eV, of which a film 500 nm thick on a mirror, with no reflection at its front, absorbs 0.5. With only the radiative loss of a perfect absorber with that gap, a film's efficiency would be 1.4%."]}, "run_times": {"this_property": ["HSE06 single point (15 atoms, 4×4×4 k-mesh): 21 s on 16 vCPUs (Intel Xeon).", "r²SCAN single point with independent-particle optics (15 atoms, 100 k-points, 125 bands, k·p interpolation between the k-points): 61 s on 4 vCPUs (Intel Xeon).", "r²SCAN single point with independent-particle optics (15 atoms, 100 k-points, 1 k-point for the optics, 36 empty bands): 21 s on 4 vCPUs (Intel Xeon).", "Together these used 11 vCPU-minutes."]}}